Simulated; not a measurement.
{"formula": "Rb3CrBr6", "space_group": "R-3c", "property": "band gap", "method": {"name": "HSE06, without phonons or spin–orbit coupling", "program": "dft", "known_error": "In our tests on 44 magnetic insulators of 3d metals, HSE06 missed the measured gap, mostly an edge of absorption, by 0.7 eV on average, and was usually too wide."}, "notes": ["The least direct gap is taken within one spin.", "Excitations within a partly filled d shell can absorb light far below this gap.", "Coordinates of k are in the reciprocal axes of the conventional cell.", "The remaining notes are on the crystal's structure and ground state.", "r²SCAN+U+rVV10 can choose the wrong magnetic order, or give one to a crystal that really has none."], "caution": "The crystal's structure or ground state is in some doubt; see the notes after the results.", "values": {"band_gap_eV": 3.15, "gap_type": "between opposite spins", "valence_top_at": "zone-boundary point k = (0.5, 0.5, 0)", "conduction_bottom_at": "Γ", "least_direct_gap_eV": 3.21, "least_direct_gap_at": "zone-boundary point k = (0.5, 0.5, 0)", "sizes_of_the_largest_moments_within_atomic_spheres_μB": {"Cr": 2.94}}, "structure": {"cell": {"a": 12.679, "c": 15.073}, "sites": [["Rb", "18e", 0.3671, 0, 0.25], ["Cr", "6b", 0, 0, 0], ["Br", "36f", 0.0214, 0.1716, 0.4008]], "relaxed_in": "r²SCAN+U+rVV10 (U = 1 eV on Cr)", "starting_structure": "a calculated one from the Alexandria database"}, "ground_state": {"method": "r²SCAN+U+rVV10", "program": "dft", "energy_above_hull_meV_per_atom": 18, "band_gap_eV": 2.24, "magnetic_order": "ferromagnetic", "kind_of_order_is_decided_in_this_method": false}, "notes_on_the_results": {"notes": ["The valence top is in the minority spin, and the conduction bottom in the other.", "The remaining notes are on the crystal's structure and ground state.", "The magnetic order is undecided, since the lowest states are too close to rank with confidence. The spins lie 7.5 Å or more apart and hardly couple, so they would be paramagnetic at all but the lowest temperatures."]}, "run_times": {"this_property": ["HSE06 single point with band energies (20 atoms, 3×3×3 k-mesh, bands at 3 k-points, spin-polarised): 88 s on 32 vCPUs (Intel Xeon)."]}}